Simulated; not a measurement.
{"formula": "Rb2CaNpO6", "space_group": "Fm-3m", "property": "electric field gradients and quadrupole couplings", "method": {"name": "r²SCAN", "program": "dft", "known_error": "In our tests on 74 crystals, none a known magnet or with a U, 83 quadrupole couplings lay typically 10% from the measured ones, but small ones can be far off, and in four salts with nearly degenerate d orbitals Fe's Mössbauer splittings were mostly 1.6 to 3 times too large."}, "notes": ["The gradients are for atoms at rest. Vzz is the tensor's principal value of largest size. A coupling is the size of eQVzz/h, for the isotope's tabulated quadrupole moment Q (Stone, IAEA, INDC(NDS)-0833, 2021).", "Spin–orbit coupling is left out, which can move the gradients at and beside Np. In our tests it moved some heavy elements' by next to nothing, and Bi's in Bi₂Se₃ by over half.", "The gradients are those of the magnetic state, whose order, uneven filling of the orbitals or slight distortion can give a site a gradient or an asymmetry that the structure's symmetry forbids. Where it makes a site's atoms differ, the largest is given. An NQR line leaves out the hyperfine field of that order, which would split it.", "The remaining notes are on the crystal's structure and ground state.", "Without a U, r²SCAN can turn an insulating oxide or halide with moments into a metal.", "r²SCAN can give a metal moments that are too large, or that the real one lacks, and can choose the wrong order."], "caution": "The crystal's structure or ground state is in some doubt; see the notes after the results.", "structure": {"cell": {"a": 8.666}, "sites": [["Rb", "8c", 0.25, 0.25, 0.25], ["Ca", "4a", 0, 0, 0], ["Np", "4b", 0.5, 0.5, 0.5], ["O", "24e", 0.2703, 0, 0]], "relaxed_in": "r²SCAN", "starting_structure": "a calculated one from the Alexandria database"}, "values": {"sites": {"Rb": {"Vzz_1e21_V_per_m2": 0.0}, "Ca": {"Vzz_1e21_V_per_m2": 0.0}, "Np": {"Vzz_1e21_V_per_m2": 0.0}, "O": {"Vzz_1e21_V_per_m2": 4.0, "asymmetry": 0.0, "Vzz_axis": "along ⟨100⟩ (towards a neighbouring Np)", "isotope": "17O", "quadrupole_coupling_size_MHz": 2.47, "highest_NQR_line_MHz": 0.742}}}, "ground_state": {"method": "r²SCAN", "program": "dft", "energy_above_hull_meV_per_atom": 90, "magnetic_order": "ferromagnetic", "kind_of_order_is_decided_in_this_method": false}, "notes_on_the_results": {"notes": ["Among the atoms of O, Vzz lies along 3 different directions.", "By Löwdin's projections, O's p orbital along the axis of Vzz holds 1.49 electrons, and the two across it 1.64 each on average. These counts move charge from anions to cations, so they compare only between sites with like neighbours, and to about 0.03 electron. In our tests an imbalance of under 0.2 electron followed the gradient poorly.", "The remaining notes are on the crystal's structure and ground state.", "The magnetic order is undecided, since a rougher run with opposed spins, which are slight within the atomic spheres, ended near or below parallel spins and wasn't followed up.", "Spin–orbit coupling takes the ground state's largest spin moment from 0.16 to 0.10 μB."]}, "run_times": {"this_property": ["r²SCAN single point with electric field gradients, 2 runs (10 atoms, spin-polarised): 12 s (11×11×11 k-mesh) and 33 s (14×14×14 k-mesh) on 16 vCPUs.", "r²SCAN single point (10 atoms, 8×8×8 k-mesh, spin-polarised): 38 s on 4 vCPUs (Intel Xeon).", "Together these used 15 vCPU-minutes."]}}